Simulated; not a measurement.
{"formula": "Rb3Sb", "space_group": "P6_3/mmc", "property": "point defect", "of": {"defect": "Ba on Rb's site", "site": ["Rb", "4f", "1/3", "2/3", 0.5837]}, "method": {"name": "HSE06 supercell at one k-point, with the atoms held where r²SCAN+rVV10 left them after a search in PBEsol, and corrected for its size", "program": "VASP 6.6.1, with our DFT code for the band gap and the permittivities, and pydefect 0.10.1 for the correction"}, "notes": ["Charges from +1 to −1 were calculated, in a supercell of 48 atoms whose images lie 10.9 Å apart. There, at one mean-value k-point, away from Γ, VASP relaxed eleven defect structures with PBEsol, and then, with r²SCAN+rVV10, the best at each charge that the defect held. A relaxation stops, often at its first step in the second functional, once it is predicted to gain under 4 meV more in the first or 8 meV in the second, and that gain is counted. One that runs out of steps may have up to 50 meV left. The size correction (after Kumagai and Oba) uses a static permittivity of 9.8 to 15.9 by axis. Of two sites it is on the one that is lowest at a charge of +1, by 0.04 eV in PBEsol. Its other charges were started only there, and on another site its levels may differ.", "Only the nearest neighbours are listed, so longer bonds may be left out.", "A shallow level's depth isn't the hybrid's own, since the model takes its mass and permittivity from the study in r²SCAN."], "caution": "Some of these results are doubtful; see the notes after them.", "structure": {"cell": {"a": 6.306, "c": 11.124}, "sites": [["Rb", "2b", 0, 0, 0.25], ["Rb", "4f", "1/3", "2/3", 0.5837], ["Sb", "2c", "1/3", "2/3", 0.25]], "relaxed_in": "r²SCAN+rVV10", "starting_structure": "a calculated one from the Materials Project"}, "values": {"host_band_gap_eV": 0.65, "stable_charges": [1, 0], "transition_levels": [{"charges": "+1/0", "above_valence_band_eV": 0.63, "below_conduction_band_eV": 0.02, "kind": "shallow donor"}]}, "ground_state": {"method": "r²SCAN+rVV10", "program": "our DFT code", "energy_above_hull_meV_per_atom": 0, "magnetic_order": "none"}, "notes_on_the_results": {"notes": ["VASP then ran HSE06 on two of the defect's structures and on the perfect cell, with the atoms held. Those are the states that were stable in r²SCAN or might become so, and the hybrid hasn't tested any other charge. The valence-band top is the perfect cell's highest level, moved by r²SCAN's step from its k-point to the true top, and the gap of 0.6 eV is HSE06's by our DFT code. These values leave out spin–orbit coupling, which narrows the ground state's gap by 0.03 eV.", "As the Fermi level rises through the gap, the defect's charge goes from +1 to 0. (+1/0) is shallow: no deeper state of its electron was found, and a hydrogen-like model with a calculated band mass of 0.17 free-electron masses binds it by roughly 0.017 eV. No negative state was found to be stable in the gap.", "Counting from the valence-band top, the study from r²SCAN+rVV10's energies, in the same gap, has (+1/0) shallow, about 0.017 eV from the conduction-band bottom by a hydrogen-like model.", "At a charge of +1, it has 4 Sb at 3.52 to 3.80 Å and 7 Rb at 3.76 to 4.25 Å, where Rb had 7 Rb at 3.70 to 4.09 Å and 4 Sb at 3.71 to 4.08 Å.", "At a charge of −1 the extra electrons spread widely from each of the search's usual starting structures that settled in PBEsol, whose conduction band lies too low. So four distorted starting structures were relaxed again at a k-point where that band lies 0.48 eV higher. None gave a settled structure with those electrons localised in the gap. A DX centre isn't ruled out.", "Another form of this crystal is 3 meV per atom lower, so this one may be unstable to a distortion that this supercell can't hold.", "The remaining notes are on the crystal's structure and ground state.", "In r²SCAN+rVV10, a gap as narrow as this crystal's is often half the real one, or less."], "on_the_method": {"known_error": "Twenty donors' levels were 0.13 eV from measured ones on average, but the eight deeper than 0.1 eV were 0.3 off and the worst 1.2."}}, "run_times": {"this_property": ["Our DFT code, r²SCAN single point, 2 runs (8 atoms): 7 s (32 k-points) and 16 s (144 k-points) on 4 vCPUs (AMD EPYC).", "Our DFT code, r²SCAN single point with band energies, 2 runs (8 atoms, 75 k-points): 15 s (bands at 39 k-points) and 23 s (bands at 56 k-points) on 4 vCPUs (AMD EPYC).", "Our DFT code, HSE06 single point with band energies (8 atoms, 75 k-points, bands at 3 k-points): 1.8 min on 16 vCPUs (AMD EPYC).", "Our DFT code, r²SCAN single point with band energies (8 atoms, 75 k-points, bands at 4 k-points): 8 s on 4 vCPUs (AMD EPYC).", "Our DFT code, r²SCAN DFPT Γ-point phonons, permittivity and Born charges with their ground state (8 atoms, 144 k-points, further k-points of its own for the field's response): 70 s on 16 vCPUs (AMD EPYC).", "Our DFT code, r²SCAN DFPT Γ-point phonons with their ground state (8 atoms, 600 k-points): 84 s on 16 vCPUs (AMD EPYC).", "pydefect, finite-size charge corrections, 11 runs: 2 to 3 s each on 4 vCPUs, summing to 24 s.", "Its runs, timed or not, include those on the perfect crystal, and the semilocal search for the defect's structures."]}}